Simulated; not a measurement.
{"step": "WCl5* + Si* → WCl4* + SiCl*", "face": "tetragonal WSi₂(112)", "about": "Part of a network of reactions for the thermal atomic layer deposition of WSi2 on itself. The slab was cut from the crystal at rev-vdW-DF2's lattice (a = 3.226, c = 7.858 Å), and is 8.4 Å thick, with its lowest 57% of atoms held and Si outermost. In rev-vdW-DF2 it had the lowest surface energy of 19 endings of 9 low-index faces that aren't polar, each in its smallest cell, at chemical potentials midway between those of the film's equilibria with its two neighbouring solids. In rev-vdW-DF2's tests of this slab with Cl, CO and an adatom, a finer k-mesh than the energies' moved an energy of adsorption by up to 0.005 eV (0.3%), a wider cell (where the site was the same) by 0.04 eV (2.4%), and more held layers by 0.09 eV (5.5%), where the percentages are of those energies' mean size. Its outer atoms shift off their symmetric places, in patterns that lie within 0.02 eV a cell of one another. The film is taken to be this form of the crystal, though it may grow in another, or be amorphous.", "method": "Plane-wave PAW DFT in our DFT code. rev-vdW-DF2 made the structures and vibrations, from starts that learned potentials proposed, and r²SCAN+rVV10, optB88-vdW and RPBE are single points on those structures. optB88-vdW is close kin to rev-vdW-DF2, so their agreement shows little, and RPBE has no dispersion, so it binds large fragments too weakly. A star marks what is adsorbed. Each fragment is alone in its cell on a clean face, where a film that grows is crowded and rough. Energies are electronic, with no zero-point energy unless they say so. The slab is W24Si60, with its lowest 48 atoms held, in a cell of 1.24 nm² by 25 Å, with a dipole correction. Its k-mesh is 2×2 shifted for structures and 3×3 for energies, which are extrapolated from a Gaussian smearing of 0.2 eV. Each energy had a search for lower electronic states. rev-vdW-DF2's also tested for a magnet, and the other methods have spin only where it found one. Wavenumbers are with the slab held still, so by the reduced mass the stretch of a bond to one of its atoms is too low, by up to about half where that atom is much the lighter. Reactants and products are each at their lowest found, and apart, from runs that aren't among those timed here. For a metal complex that any cycle doses, a whole silane, H2, O2, O3 and N2O, that is only among the forms in which it lands from the gas. Atoms count as bonded within 1.22 times the sum of their covalent radii plus 0.1 Å, and hollows of different stacking aren't told apart.", "search": "The learned potential PET-MAD began 18 scans and 40 guesses with the bonds half made, and refined the lowest, which it also tried at 24 other places. Another learned potential climbed from 32 copies of the lowest tops. DFT tried 3 of the lowest paths, and a lower one may exist. Moves between sites and conformers are taken to be faster than the step. One calculator jumped between all these structures, which is the likely cause of any warning on its trajectory's energy.", "known_errors": ["Against 15 barriers of small molecules on Ru, Rh, Ir and NiAl, derived from measurements (three are those of functionals that match molecular beams, one of them RPBE), the mean absolute error was 0.41 eV (46% of the mean size) in rev-vdW-DF2, 0.50 (55%) in r²SCAN+rVV10, 0.35 (39%) in optB88-vdW and 0.16 (18%) in RPBE. On average rev-vdW-DF2 put the 7 from the gas 0.56 eV (77%) too low, the 5 splittings on the surface 0.29 eV (31%) too low and the 3 recombinations 0.28 eV (22%) too high. In rev-vdW-DF2, 29 differences between them of over 0.2 eV (0.87 on average) were 58% off, and 86% had the right sign. So rev-vdW-DF2 missed our pass mark (0.2 eV and 25%, with differences under 50% off and 85% right in sign). RPBE met it. Trends between faces are barely tested. No measured case had a halogen, a precursor or a large ligand, or was on Mo or a silicide.", "In all 26 whole reactions that were checked against tabulated enthalpies (of metal halides, carbonyls and RuO₄), all four methods put the way from the gaseous precursor to the film too far uphill, by a mean 1.6 to 1.9 eV a molecule (47% to 57% of the mean size). Their spread doesn't show this error, and how it's shared among the steps is unknown.", "A random 162 steps were searched again on PET-MAD alone, about three times as hard and from another seed. In rev-vdW-DF2 its top was over 0.1 eV lower (about 14% of a typical barrier) in 24, and that much higher in 11. Only 10 of the lower ones were converged saddles that lead to the products, and those were at most 0.5 eV lower.", "As a test of the program alone, VASP made r²SCAN+rVV10 single points on the same structures for 1099 steps of smaller fragments without spin. Its barriers differed from our DFT code's by a mean 0.004 eV (0.6% of their mean size), and by at most 0.03."], "outcome": "The top is a saddle that was converged on DFT's forces, with a negative curvature along its mode. DFT relaxations from its two sides gave the structures before and after it. Those could stop at 0.05 eV/Å, so either may be a shelf and no true minimum.", "in_rev-vdW-DF2": {"apart": {"WCl5*": "W to 2 Si and 1 W; Cl to 1 Si (×4)", "Si*": "Si to 4 Si and 1 W", "SiCl*": "Si to 2 Si and 1 W"}, "along_the_path": {"before": {"eV_against_the_top_on_the_structures_mesh": -0.74, "parting_W1–Cl6_Å": 2.43, "forming_Cl6–Si7_Å": 3.22, "bonded": "W to 2 Si and 1 W; Cl to 1 Si (×4); Si to 4 Si and 1 W"}, "top": {"eV_against_the_top_on_the_structures_mesh": 0.0, "parting_W1–Cl6_Å": 3.08, "forming_Cl6–Si7_Å": 2.25, "bonded": "W to 2 Si and 1 W; Cl to 1 Si (×3); Si to 4 Si and 1 W"}, "after": {"eV_against_the_top_on_the_structures_mesh": -0.9, "parting_W1–Cl6_Å": 4.8, "forming_Cl6–Si7_Å": 2.09, "bonded": "W to 2 Si and 1 W; Cl to 1 Si (×3); Si to 4 Si and 2 W"}}, "at_the_top": {"bonds_to_the_slab_Å": {"W1–Si(s)": [2.49, 2.55], "W1–W(s)": [3.23], "Cl2–Si(s)": [2.6], "Cl3–Si(s)": [2.19], "Cl5–Si(s)": [2.44], "Si7–Si(s)": [2.45, 2.48, 2.52, 2.56], "Si7–W(s)": [2.68]}, "own_bonds_Å": {"W1–Cl2": 2.47, "W1–Cl3": 2.68, "W1–Cl4": 2.34, "W1–Cl5": 2.48, "Cl6–Si7": 2.25}, "bader_charge_e": -1.26, "bader_charges_e": {"W1": 1.24, "Cl2": -0.52, "Cl3": -0.66, "Cl4": -0.5, "Cl5": -0.55, "Cl6": -0.62, "Si7": 0.34}, "work_function_eV": {"clean": 4.63, "with_it": 5.37}, "d_band_centre_of_the_bonded_atoms_when_clean_eV": -0.31, "moment_of_the_cell_μB": 0.95, "largest_move_of_a_slab_atom_Å": 0.66, "wavenumbers_cm-1": "126i 46 61 67 73 100 104 125 134 140 159 169 174 190 193 208 246 272 275 334 354", "structure_Å": "W1 0.00 0.00 1.75; Cl2 -0.20 2.41 2.22; Cl3 -0.40 -2.62 2.14; Cl4 0.09 -0.18 4.08; Cl5 -2.46 -0.07 2.06; Cl6 2.98 -0.22 2.50; Si7 3.98 -0.13 0.48; W(s) 0.34 -1.23 -1.21; Si(s) -0.73 1.06 -0.46; Si(s) 1.60 0.72 -0.01; Si(s) -1.08 3.53 0.03; Si(s) -0.87 -3.02 0.04; Si(s) -3.86 0.16 0.07; Si(s) 4.36 -0.49 -1.91; W(s) 3.51 1.94 -1.16; Si(s) 5.96 1.11 -0.36; Si(s) 2.70 -2.08 -0.48"}}, "notes": ["WCl4* has no energy, as it relaxed to WCl2* + 2 Cl*."], "run_times": ["a search for a fragment's poses with the learned potential PET-MAD (90 atoms): 1,185 s on 16 vCPUs (AMD EPYC).", "a search for a step's saddles with the learned potential PET-MAD (91 atoms): 2,368 s on 16 vCPUs (AMD EPYC).", "rev-vdW-DF2 search for a saddle and its ends in our DFT code, with the learned potential PET-MAD choosing the steps, 2 runs (91 atoms): 1,322 to 4,713 s each on 16 vCPUs (AMD EPYC).", "rev-vdW-DF2 relaxation of a slab in our DFT code (84 atoms): 26 s on 16 vCPUs (AMD EPYC).", "rev-vdW-DF2 single point on a slab in our DFT code, with a search for lower electronic states, 3 runs (84 to 91 atoms): 16 to 212 s each on 16 vCPUs (AMD EPYC).", "r²SCAN+rVV10 single point on a slab in our DFT code, with a search for lower electronic states, 2 runs (84 to 91 atoms): 82 to 542 s each on 16 vCPUs (AMD EPYC).", "optB88-vdW single point on a slab in our DFT code, with a search for lower electronic states, 2 runs (84 to 91 atoms): 29 to 208 s each on 16 vCPUs (AMD EPYC).", "RPBE single point on a slab in our DFT code, with a search for lower electronic states, 2 runs (84 to 91 atoms): 19 to 590 s each on 16 vCPUs (AMD EPYC).", "searches for saddles and their ends with a learned potential, and not DFT (91 atoms): 19 s on one shared H100.", "rev-vdW-DF2 force constants of an adsorbate by finite differences in our DFT code, 2 runs (91 atoms): 521 to 771 s each on 16 vCPUs (AMD EPYC)."]}